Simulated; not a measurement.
{"step": "NiCl2* + SiCl3* → NiCl* + SiCl4*", "face": "δ-Ni₂Si(100)", "about": "Part of a network of reactions for the thermal atomic layer deposition of Ni2Si on itself. The slab was cut from the crystal at rev-vdW-DF2's lattice (a = 5.016, b = 3.715, c = 7.040 Å), and is 6.9 Å thick, with its lowest 44% of atoms held and Ni outermost. In rev-vdW-DF2 it had the lowest surface energy, by only 1 to 3%, of 57 endings of 9 low-index faces that aren't polar, each in its smallest cell, at chemical potentials midway between those of the film's equilibria with its two neighbouring solids. In rev-vdW-DF2's tests of this slab with Cl, CO and an adatom, a finer k-mesh than the energies' moved an energy of adsorption by up to 0.007 eV (0.5%), a wider cell (where the site was the same) by 0.009 eV (0.7%), and more held layers by 0.07 eV (5.0%), where the percentages are of those energies' mean size. The film is taken to be this form of the crystal, though it may grow in another, or be amorphous.", "method": "Plane-wave PAW DFT in our DFT code. rev-vdW-DF2 made the structures and vibrations, from starts that learned potentials proposed, and r²SCAN+rVV10, optB88-vdW and RPBE are single points on those structures. optB88-vdW is close kin to rev-vdW-DF2, so their agreement shows little, and RPBE has no dispersion, so it binds large fragments too weakly. A star marks what is adsorbed. Each fragment is alone in its cell on a clean face, where a film that grows is crowded and rough. Energies are electronic, with no zero-point energy unless they say so. The slab is Ni48Si24, with its lowest 32 atoms held, in a cell of 1.05 nm² by 22.5 Å, with a dipole correction. Its k-mesh is 2×2 shifted for structures and 3×3 for energies, which are extrapolated from a Gaussian smearing of 0.2 eV. Each energy had a search for lower electronic states. rev-vdW-DF2's also tested for a magnet, and the other methods have spin only where it found one. Wavenumbers are with the slab held still, so by the reduced mass the stretch of a bond to one of its atoms is too low, by up to about half where that atom is much the lighter. Reactants and products are each at their lowest found, and apart, from runs that aren't among those timed here. For a metal complex that any cycle doses, a whole silane, H2, O2, O3 and N2O, that is only among the forms in which it lands from the gas. Atoms count as bonded within 1.22 times the sum of their covalent radii plus 0.1 Å, and hollows of different stacking aren't told apart.", "search": "The learned potential PET-MAD began 18 scans and 40 guesses with the bonds half made, and refined the lowest, which it also tried at 24 other places. Another learned potential climbed from 32 copies of the lowest tops. DFT tried 2 of the lowest paths, and a lower one may exist. Moves between sites and conformers are taken to be faster than the step. One calculator jumped between all these structures, which is the likely cause of any warning on its trajectory's energy.", "known_errors": ["Against 15 barriers of small molecules on Ru, Rh, Ir and NiAl, derived from measurements (three are those of functionals that match molecular beams, one of them RPBE), the mean absolute error was 0.41 eV (46% of the mean size) in rev-vdW-DF2, 0.50 (55%) in r²SCAN+rVV10, 0.35 (39%) in optB88-vdW and 0.16 (18%) in RPBE. On average rev-vdW-DF2 put the 7 from the gas 0.56 eV (77%) too low, the 5 splittings on the surface 0.29 eV (31%) too low and the 3 recombinations 0.28 eV (22%) too high. In rev-vdW-DF2, 29 differences between them of over 0.2 eV (0.87 on average) were 58% off, and 86% had the right sign. So rev-vdW-DF2 missed our pass mark (0.2 eV and 25%, with differences under 50% off and 85% right in sign). RPBE met it. Trends between faces are barely tested. No measured case had a halogen, a precursor or a large ligand, or was on Mo or a silicide.", "In all 26 whole reactions that were checked against tabulated enthalpies (of metal halides, carbonyls and RuO₄), all four methods put the way from the gaseous precursor to the film too far uphill, by a mean 1.6 to 1.9 eV a molecule (47% to 57% of the mean size). Their spread doesn't show this error, and how it's shared among the steps is unknown.", "A random 162 steps were searched again on PET-MAD alone, about three times as hard and from another seed. In rev-vdW-DF2 its top was over 0.1 eV lower (about 14% of a typical barrier) in 24, and that much higher in 11. Only 10 of the lower ones were converged saddles that lead to the products, and those were at most 0.5 eV lower.", "As a test of the program alone, VASP made r²SCAN+rVV10 single points on the same structures for 1099 steps of smaller fragments without spin. Its barriers differed from our DFT code's by a mean 0.004 eV (0.6% of their mean size), and by at most 0.03."], "outcome": "The top is a saddle that was converged on DFT's forces, with a negative curvature along its mode. DFT relaxations from its two sides gave the structures before and after it. Those could stop at 0.05 eV/Å, so either may be a shelf and no true minimum.", "top_above_the_reactants_eV": {"rev-vdW-DF2": 1.12, "r²SCAN+rVV10": 1.39, "optB88-vdW": 1.04, "RPBE": 1.4, "range": "0.36 eV, 29% of their mean size (0.35 eV without RPBE)"}, "reaction_energy_eV": {"rev-vdW-DF2": 0.97, "r²SCAN+rVV10": 0.93, "optB88-vdW": 0.97, "RPBE": 0.9, "range": "0.07 eV, 7% of their mean size (0.04 eV without RPBE)", "signs": "agree"}, "rates": {"about": "By transition-state theory, at kT/h over the highest in free energy of the top and the two sides, with no tunnelling, diffusion or count of equivalent paths. Where two fragments meet, a constant is per site, and is to be multiplied by both coverages. The adsorbate's atoms vibrate harmonically on a rigid slab, with imaginary modes and those under 50 cm⁻¹ raised to that, which understates the entropy of what is loosely bound.", "°C": [200, 300, 400], "forward": {"rev-vdW-DF2_zero_point_change_to_the_top_eV": -0.03, "rev-vdW-DF2_prefactor_over_the_top_at_300_°C_per_s": "4.7e+12", "log10_rate_constant_per_s": {"rev-vdW-DF2": [1.0, 3.0, 4.5], "r²SCAN+rVV10": [-1.9, 0.7, 2.5], "optB88-vdW": [1.9, 3.8, 5.1], "RPBE": [-2.0, 0.6, 2.4], "range": [3.9, 3.2, 2.7], "range_without_RPBE": [3.8, 3.1, 2.6]}}, "backward": {"rev-vdW-DF2_zero_point_change_to_the_top_eV": -0.05, "rev-vdW-DF2_prefactor_over_the_top_at_300_°C_per_s": "6.3e+12", "log10_rate_constant_per_s": {"rev-vdW-DF2": [11.7, 11.9, 12.1], "r²SCAN+rVV10": [8.4, 9.2, 9.8], "optB88-vdW": [12.6, 12.7, 12.7], "RPBE": [8.0, 8.9, 9.6], "range": [4.6, 3.8, 3.1], "range_without_RPBE": [4.2, 3.5, 2.9]}}}, "in_rev-vdW-DF2": {"apart": {"NiCl2*": "Ni to 2 Ni and 2 Si; Cl to 1 Ni; Cl to 2 Ni", "SiCl3*": "Si to 2 Ni; Cl to 1 Ni", "NiCl*": "Ni to 2 Ni and 2 Si; Cl to 2 Ni", "SiCl4*": "Cl to 1 Ni (×2)"}, "along_the_path": {"before": {"eV_against_the_top_on_the_structures_mesh": -0.78, "parting_Ni1–Cl3_Å": 2.3, "forming_Cl3–Si5_Å": 5.16, "bonded": "Ni to 2 Ni and 2 Si; Cl to 2 Ni; Cl to 1 Ni (×3); Si to 1 Ni and 1 Si"}, "top": {"eV_against_the_top_on_the_structures_mesh": 0.0, "parting_Ni1–Cl3_Å": 3.55, "forming_Cl3–Si5_Å": 2.69, "bonded": "Ni to 2 Ni and 2 Si; Cl to 2 Ni; Cl to 1 Ni (×3); Si to 1 Ni and 1 Si"}, "after": {"eV_against_the_top_on_the_structures_mesh": -0.58, "parting_Ni1–Cl3_Å": 3.65, "forming_Cl3–Si5_Å": 2.18, "bonded": "Ni to 2 Ni and 2 Si; Cl to 2 Ni; Cl to 1 Ni (×2); Si to 1 Ni and 1 Si; Cl to 1 Ni and 1 Si"}}, "at_the_top": {"bonds_to_the_slab_Å": {"Ni1–Si(s)": [2.25, 2.27], "Ni1–Ni(s)": [2.47, 2.55], "Cl2–Ni(s)": [2.38, 2.45], "Cl3–Ni(s)": [2.29], "Si5–Ni(s)": [2.22], "Si5–Si(s)": [2.89], "Cl6–Ni(s)": [2.28], "Cl7–Ni(s)": [2.45]}, "own_bonds_Å": {"Ni1–Cl2": 2.21, "Cl3–Si5": 2.69, "Cl4–Si5": 2.06, "Si5–Cl6": 2.68, "Si5–Cl7": 2.25}, "bader_charge_e": -1.16, "bader_charges_e": {"Ni1": 0.06, "Cl2": -0.47, "Cl3": -0.54, "Cl4": -0.69, "Si5": 1.64, "Cl6": -0.53, "Cl7": -0.63}, "work_function_eV": {"clean": 4.95, "with_it": 5.56}, "d_band_centre_of_the_bonded_atoms_when_clean_eV": -1.56, "largest_move_of_a_slab_atom_Å": 0.53, "wavenumbers_cm-1": "171i 53 60 70 73 89 105 108 121 139 142 155 158 171 191 195 232 236 293 341 541", "structure_Å": "Ni1 0.00 0.00 0.48; Cl2 1.22 1.32 1.77; Cl3 -3.18 0.91 1.78; Cl4 -5.67 2.24 3.49; Si5 -5.06 2.83 1.61; Cl6 -7.06 4.61 1.68; Cl7 -3.55 4.41 2.12; Ni(s) -0.93 -0.85 -1.73; Ni(s) 0.96 0.99 -1.57; Si(s) 1.40 -1.27 -0.74; Si(s) -1.32 1.36 -0.77; Ni(s) 2.77 0.50 0.06; Ni(s) 0.34 2.76 0.09; Ni(s) -2.87 -0.24 -0.17; Si(s) -3.97 3.89 -0.85; Ni(s) -5.53 2.27 -0.49; Ni(s) -8.18 4.77 -0.30; Ni(s) -2.55 5.42 0.12"}}, "notes": ["SiCl4* is taken as it lands from the gas, with no full bond from its Si to the slab. A form with one may be much lower, and may be the one in which it lands on another face.", "Past the top further bonds part, to give NiCl* + SiCl3* + Cl*, so the path doesn't end at the equation's products, and any backward rate follows only from detailed balance."], "run_times": ["a search for a fragment's poses with the learned potential PET-MAD (75 atoms): 474 s on 16 vCPUs (AMD EPYC).", "a search for a step's saddles with the learned potential PET-MAD (79 atoms): 1,520 s on 16 vCPUs (Intel Xeon).", "rev-vdW-DF2 search for a saddle and its ends in our DFT code, with the learned potential PET-MAD choosing the steps (79 atoms): 2,638 s on 16 vCPUs (AMD EPYC).", "rev-vdW-DF2 relaxation of a slab in our DFT code (72 atoms): 23 s on 16 vCPUs (AMD EPYC).", "rev-vdW-DF2 single point on a slab in our DFT code, with a search for lower electronic states, 3 runs (72 to 79 atoms): 21 to 240 s each on 16 vCPUs (AMD EPYC).", "r²SCAN+rVV10 single point on a slab in our DFT code, with a search for lower electronic states, 2 runs (72 to 79 atoms): 89 to 200 s each on 16 vCPUs (AMD EPYC).", "optB88-vdW single point on a slab in our DFT code, with a search for lower electronic states, 2 runs (72 to 79 atoms): 32 to 65 s each on 16 vCPUs (AMD EPYC, Intel Xeon).", "RPBE single point on a slab in our DFT code, with a search for lower electronic states, 2 runs (72 to 79 atoms): 26 to 47 s each on 16 vCPUs (AMD EPYC).", "searches for saddles and their ends with a learned potential, and not DFT (79 atoms): 31 s on one shared H100.", "rev-vdW-DF2 force constants of an adsorbate by finite differences in our DFT code, 2 runs (79 atoms): 185 to 721 s each on 16 vCPUs (AMD EPYC, Intel Xeon)."]}